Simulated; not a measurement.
{"material": "amorphous Ge₃₄S₃₇Te₂₉", "family": "selector and phase-change alloys", "design": {"base": "Te", "second": "Ge", "second_percent": 34, "third": "S", "third_percent": 37, "fourth": null, "fourth_percent": 0}, "nominal_atomic_percent": {"Ge": 34.0, "S": 37.0, "Te": 29.0}, "method": "One cell of this glass, which learned potentials quenched from the melt and DFT then relaxed. One cell's values scatter about the glass's. The melts were cooled under a load, which was chosen to bring six trial glasses near their measured densities. So fast a quench leaves more disorder than a real glass has, and the composition may really crystallise or unmix. VASP then calculated the cells in r²SCAN+rVV10 at one k-point, without spin. A cell counts as relaxed if no force is over 0.15 eV/Å. A learned potential proposes how the ions follow a strain or a field, and directions in which it slides are pinned. That can leave one cell's modulus a fifth too high. The moduli are Voigt's averages, an upper bound. Neighbours are counted within 0.4 Å of the sum of their covalent radii but not across four-membered rings, and their means are over the atoms. The mean bond length averages each kind of bond's median. The formation energy is from the elements' crystals and molecules, whose runs had their own cutoff and k-meshes, with no correction. The electrons' responses are plain r²SCAN's. The spectrum is of independent electrons on a finer mesh, with the empty bands raised by HSE06's shift. Tauc's line is fitted where α is 100,000 to 400,000 per cm. The index is at 1550 nm, from that spectrum alone. The index leaves out the defects' absorption, below the Tauc gap or under 0.25 eV in r²SCAN. A nearly gapless cell's index can be a fifth from the others'.", "check_against_measurements": {"summary": "Against measurements on chalcogenide films and glasses, this method's mean error, and its root-mean-square error in a change, were: density 3% low and 4% (32 cases, and 1 with no value); Young's modulus 14% low and 20% (32 cases); index 7% high and 11% (18 cases); dielectric constant κ 4% high and 24% (8 cases, and 2 with no value); Tauc gap 22% low and 29% (27 cases). Over amorphous materials of all sorts, they were 1% high and 2% for 50 bond lengths, and 1% high and 13% for 53 coordination numbers. Between like materials the Tauc gap did no better than predicting no change. There were too few cases to judge dielectric constant κ. No formation energy or thermal conductivity was compared.", "properties": {"density": {"bar": "met", "least_change_taken_as_resolved": "10%"}, "Young's modulus": {"bar": "missed, with an error in a change of 20%, against a bar of 13% and 44% for predicting no change", "least_change_taken_as_resolved": "22%"}, "refractive index": {"bar": "missed, with an error in a change of 11%, against a bar of 3.5% and 22% for predicting no change", "least_change_taken_as_resolved": "13%"}, "mean bond length": {"bar": "missed, with an error in a change of 2.7% among films, against a bar of 2% and 22% for predicting no change", "least_change_taken_as_resolved": "4%"}, "mean coordination number": {"bar": "missed, with an error in a change of 13% (15% among films), against a bar of 10% and 69% for predicting no change", "least_change_taken_as_resolved": "17%"}}, "failed": {"Tauc gap, between like materials": "an error in a change of 29%, against a bar of 9% and 24% for predicting no change"}}, "atoms_in_the_cell": {"Ge": 34, "S": 37, "Te": 29}, "density_g_per_cm3": 4.001, "youngs_modulus_gpa": 18.871, "mean_coordination": 2.68, "mean_bond_length_angstrom": 2.41, "formation_energy_ev_per_atom": -0.135, "static_dielectric_constant": 11.288, "refractive_index": 2.825, "tauc_gap_ev": 1.216, "bulk_modulus_gpa": 14.35, "shear_modulus_gpa": 7.367, "electronic_dielectric_constant": 7.469, "hse06_gap_between_levels_at_gamma_ev": 1.214, "failures": [], "structure_from_the_learned_potential": {"cubic_cell_side_angstrom": 14.448, "positions_angstrom": {"Ge": [[5.018, 3.724, 1.524], [13.076, 8.122, 8.427], [9.517, 1.771, 13.268], [6.812, 7.947, 7.499], [3.455, 11.786, 3.978], [3.925, 11.746, 1.514], [8.548, 4.22, 1.414], [2.17, 0.738, 2.757], [10.474, 13.328, 6.192], [1.191, 6.793, 10.303], [6.416, 0.591, 0.863], [1.795, 5.081, 1.228], [9.773, 7.5, 9.532], [10.479, 4.809, 2.887], [5.782, 8.673, 0.74], [13.14, 14.152, 0.453], [7.501, 10.566, 9.64], [3.396, 5.52, 10.508], [12.416, 7.238, 11.652], [6.864, 11.594, 3.5], [13.214, 12.437, 3.999], [3.144, 0.965, 8.543], [0.897, 9.314, 3.599], [0.248, 1.143, 9.262], [2.301, 8.794, 1.652], [12.972, 1.717, 11.968], [6.263, 14.282, 9.402], [4.359, 2.871, 9.586], [13.102, 3.26, 0.612], [8.35, 8.196, 3.568], [4.399, 8.803, 10.09], [2.062, 4.156, 3.534], [13.07, 11.513, 7.326], [12.588, 14.342, 9.139]], "S": [[5.416, 10.774, 10.435], [0.827, 3.369, 0.07], [6.152, 11.13, 1.363], [14.346, 0.35, 13.149], [7.886, 6.472, 8.864], [7.752, 9.947, 7.504], [14.145, 9.594, 7.155], [2.037, 10.487, 5.123], [1.937, 14.323, 10.094], [4.127, 4.806, 8.494], [14.246, 5.99, 11.896], [11.93, 3.326, 13.112], [11.374, 0.56, 7.403], [10.931, 11.25, 6.837], [8.446, 3.528, 12.236], [13.166, 12.219, 9.433], [3.916, 2.828, 3.284], [6.768, 4.441, 2.741], [0.024, 6.374, 8.399], [8.934, 2.067, 1.064], [5.536, 2.456, 14.281], [14.125, 12.958, 5.989], [3.86, 5.232, 0.374], [8.706, 10.399, 3.941], [2.998, 13.898, 4.568], [10.991, 7.817, 7.652], [12.92, 9.043, 10.44], [12.294, 1.411, 1.595], [12.396, 5.069, 1.673], [2.774, 10.419, 0.161], [4.622, 8.155, 7.939], [14.243, 2.867, 10.591], [7.872, 7.877, 1.427], [5.325, 11.093, 5.016], [10.884, 5.934, 10.691], [11.396, 0.526, 10.947], [3.497, 3.521, 11.535]], "Te": [[4.983, 14.315, 11.666], [5.142, 6.962, 11.727], [0.778, 7.259, 0.315], [3.747, 14.055, 0.472], [8.501, 12.977, 9.587], [6.984, 3.214, 6.638], [1.315, 2.048, 7.117], [10.931, 13.566, 3.664], [2.463, 5.776, 5.48], [8.525, 5.509, 13.627], [0.187, 2.496, 3.877], [9.109, 9.341, 11.251], [6.664, 6.922, 5.145], [4.369, 7.997, 2.885], [7.406, 14.038, 12.997], [12.829, 9.967, 3.402], [1.87, 9.31, 10.473], [7.035, 2.42, 9.296], [10.807, 2.993, 4.758], [4.761, 13.816, 7.353], [0.452, 13.024, 2.049], [9.481, 4.394, 6.685], [7.939, 13.605, 6.361], [10.743, 7.202, 3.894], [11.553, 8.271, 13.891], [0.187, 7.026, 4.632], [11.219, 12.46, 14.42], [13.043, 10.585, 13.504], [7.401, 14.141, 3.691]]}}, "structure_relaxed_by_dft": {"cubic_cell_side_angstrom": 14.507, "positions_angstrom": {"Ge": [[5.037, 3.761, 1.564], [13.163, 8.268, 8.553], [9.526, 1.668, 13.423], [6.837, 7.982, 7.52], [3.453, 11.902, 3.912], [3.944, 11.794, 1.456], [8.589, 4.221, 1.447], [2.1, 0.779, 2.645], [10.519, 13.36, 6.138], [1.192, 6.793, 10.383], [6.184, 0.574, 0.932], [1.791, 5.137, 1.295], [9.848, 7.561, 9.546], [10.533, 4.801, 2.899], [5.755, 8.643, 0.785], [13.224, 14.218, 0.294], [7.553, 10.588, 9.663], [3.359, 5.456, 10.58], [12.439, 7.273, 11.723], [6.876, 11.583, 3.485], [13.292, 12.546, 4.019], [3.189, 0.884, 8.64], [0.822, 9.372, 3.598], [0.259, 1.192, 9.186], [2.235, 8.856, 1.652], [13.085, 1.862, 11.957], [6.372, 14.293, 9.511], [4.383, 2.802, 9.685], [13.203, 3.279, 0.613], [8.341, 8.175, 3.605], [4.482, 8.76, 10.169], [2.03, 4.191, 3.593], [13.134, 11.633, 7.361], [12.612, 0.006, 9.103]], "S": [[5.478, 10.751, 10.507], [0.885, 3.399, 0.123], [6.181, 11.163, 1.337], [14.483, 0.506, 13.121], [7.95, 6.54, 8.893], [7.751, 10.002, 7.508], [14.289, 9.745, 7.32], [1.976, 10.642, 5.053], [1.831, 14.328, 10.081], [4.108, 4.744, 8.578], [14.264, 5.98, 11.94], [12.036, 3.409, 13.175], [11.262, 0.571, 7.422], [11.005, 11.3, 6.824], [8.591, 3.464, 12.294], [13.096, 12.373, 9.472], [3.899, 2.874, 3.31], [6.808, 4.429, 2.796], [0.03, 6.492, 8.457], [8.993, 2.064, 1.126], [5.552, 2.511, 14.352], [14.179, 13.111, 6.044], [3.882, 5.324, 0.474], [8.711, 10.374, 3.973], [3.083, 14.027, 4.445], [11.097, 7.968, 7.705], [12.997, 9.134, 10.599], [12.41, 1.385, 1.523], [12.483, 5.067, 1.726], [2.773, 10.439, 0.131], [4.648, 8.127, 8.013], [14.363, 2.95, 10.511], [7.843, 7.853, 1.469], [5.303, 11.163, 4.987], [10.95, 5.966, 10.66], [11.465, 0.747, 10.9], [3.474, 3.468, 11.623]], "Te": [[5.019, 14.278, 11.74], [5.163, 6.877, 11.788], [0.866, 7.282, 0.181], [3.681, 14.063, 0.3], [8.612, 12.956, 9.66], [6.977, 3.226, 6.674], [1.47, 1.982, 7.048], [10.993, 13.624, 3.608], [2.464, 5.863, 5.505], [8.564, 5.433, 13.672], [0.151, 2.524, 3.975], [9.149, 9.363, 11.285], [6.605, 6.956, 5.161], [4.295, 8.133, 2.966], [7.395, 14.115, 13.168], [12.814, 10.068, 3.6], [1.964, 9.28, 10.588], [7.087, 2.406, 9.346], [10.868, 3.011, 4.799], [4.821, 13.791, 7.474], [0.42, 13.017, 1.96], [9.446, 4.426, 6.643], [7.987, 13.683, 6.338], [10.741, 7.183, 3.954], [11.491, 8.17, 13.99], [0.168, 7.077, 4.687], [11.422, 12.553, 13.951], [13.184, 10.336, 13.998], [7.516, 14.113, 3.658]]}}, "run_times": ["melt and quench on a learned NEP in LAMMPS, and an anneal on PET-MAD-S 1.6, 6 runs (100 atoms): 1,130 to 1,155 s each on 4 vCPUs (AMD EPYC).", "r²SCAN+rVV10 relaxation in VASP, 6 runs (100 atoms): 350 to 1,947 s each on 16 vCPUs (AMD EPYC, Intel Xeon).", "r²SCAN response to a field in VASP, 4 runs (100 atoms): 1,207 to 4,208 s each on 16 vCPUs (AMD EPYC, Intel Xeon).", "r²SCAN+rVV10 force constants in VASP, 4 runs (100 atoms): 527 to 999 s each on 16 vCPUs (AMD EPYC, Intel Xeon).", "r²SCAN+rVV10 elastic constants in VASP, 6 runs (100 atoms): 911 to 1,810 s each on 16 vCPUs (AMD EPYC).", "HSE06 levels in VASP, 4 runs (100 atoms): 166 to 259 s each on 16 vCPUs (AMD EPYC, Intel Xeon).", "r²SCAN optical spectrum in VASP, 4 runs (100 atoms): 457 to 793 s each on 16 vCPUs (AMD EPYC, Intel Xeon)."]}